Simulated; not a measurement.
{"material": "amorphous Tm₂Zr₂O₇ on 4H-SiC", "family": "amorphous insulators on GaN and silicon carbide", "design": {"channel": "4H-SiC", "host": "Zr", "guest": "Tm", "share": 0.5, "nitrogen": 0}, "what": "one periodic stack of partly crystallised Tm₂Zr₂O₇ and 4H-SiC(0001), with two interfaces", "formula": "Tm16Zr16C120H24O68Si120", "method": "Quenched from the melt with the learned potential PET-MAD, and partly relaxed in r²SCAN (our DFT code) with the channel's inner planes held. The barriers use this stack's line-up, HSE06 edges for the channel, and dielectric-dependent PBE0 edges for the vibrating glass. The channel is two mirrored halves, whose backs are capped with hydrogen and face each other across a gap.", "check_against_measurements": {"summary": "Barriers for holes were compared with 18 photoemission values from three groups, mostly of simple oxides on GaN. A change of insulator within one group's values was 0.63 eV off, against 1.03 eV for predicting no change, but among the metal oxides alone it was hardly better than predicting no change. Barriers for electrons failed the same check (1.6 eV off, no better than no change), and oxynitrides, the interface's own dipole and the other properties are unchecked.", "properties": {"barrier for holes": {"bar": "missed, with an error in a change of 0.63 eV, where 0.5 was allowed and predicting no change gives 1.03", "least_change_taken_as_resolved": "0.65 eV"}}, "failed": {"barrier for electrons": "an error in a change of 1.63 eV, against a bar of 0.50 and 1.60 for predicting no change"}}, "known_limit": "Against 12 measured cases on GaN and SiC, ten of this method's conduction edges were within about 0.8 eV, as often high as low. MgO's was about 3 eV too low, and that of an oxide of Al and Ti 1.5 eV too high. So a change in the barrier for electrons between insulators was no better than predicting none. Where our DFT code holds a lanthanide's 4f shell in the core, it uses pslibrary's PAW files with an added f projector. That projector was set by agreement with VASP, so a repeat in VASP isn't wholly independent.", "caveats": ["The learned potential treated Tm as Lu. DFT has Tm with its 4f shell in the core, so the edges leave out any 4f levels.", "By our own rule, a cell is partly crystallised if its cations' strongest Bragg peak is over half a perfect crystal's. Glassy ones have 0.15 to 0.4 of it, and some lie between.", "The hybrid's gaps of these glasses can miss those of real films by about 2 eV either way. Silica's is 9.9 eV against a measured 8.9 (Afanas'ev and Stesmans, 2000), and MgO's barriers on GaN are 2.3 eV for holes and 0.1 for electrons, against a measured 1.2 and 2.8 (Supardan and colleagues, 2019)."], "quench_ps": 13.8, "partly_crystallised": true, "strongest_bragg_peak_of_the_cations": 0.568, "barriers_ev": {"electrons": 0.904, "holes": 1.794}, "r2scan_gap_at_one_k_point_ev": 0.984, "largest_force_left_ev_angstrom": 0.115, "structure_from_learned_potential": {"lattice_angstrom": [[9.228, 5.328, 0.0], [-9.228, 5.328, 0.0], [0.0, 0.0, 44.069]], "sites_fractional": [["Si", 0.0018, 0.5031, 0.6221], ["Si", 0.1657, 0.8346, 0.6229], ["Si", 0.0016, 0.9972, 0.6228], ["Si", 0.1649, 0.3333, 0.6232], ["Si", 0.3333, 0.6678, 0.6228], ["Si", 0.3386, 0.167, 0.6221], ["Si", 0.4981, 0.5007, 0.623], ["Si", 0.6652, 0.8315, 0.6216], ["Si", 0.5008, 0.9986, 0.623], ["Si", 0.6702, 0.3389, 0.622], ["Si", 0.8302, 0.6663, 0.6218], ["Si", 0.8334, 0.1674, 0.6222], ["C", 0.1678, 0.669, 0.6082], ["C", 0.3336, 0.9991, 0.6081], ["C", 0.1682, 0.1667, 0.6091], ["C", 0.3312, 0.4996, 0.6084], ["C", 0.4997, 0.8327, 0.6077], ["C", 0.5017, 0.336, 0.6079], ["C", 0.6641, 0.6653, 0.6075], ["C", 0.8347, 0.0002, 0.6085], ["C", 0.6673, 0.1684, 0.6083], ["C", 0.8359, 0.5028, 0.6075], ["C", 0.9991, 0.8322, 0.6078], ["C", 0.0, 0.3342, 0.6083], ["Si", 0.1669, 0.6673, 0.5651], ["Si", 0.3333, 0.9997, 0.5651], ["Si", 0.1669, 0.1667, 0.5653], ["Si", 0.3329, 0.4999, 0.5652], ["Si", 0.4997, 0.8331, 0.565], ["Si", 0.5003, 0.3339, 0.5649], ["Si", 0.6658, 0.6661, 0.5648], ["Si", 0.8336, 0.0, 0.5651], ["Si", 0.6666, 0.1669, 0.5652], ["Si", 0.8338, 0.5005, 0.5647], ["Si", 0.9999, 0.8332, 0.5649], ["Si", 0.0001, 0.3335, 0.565], ["C", 0.1667, 0.5, 0.5506], ["C", 0.3333, 0.8333, 0.5506], ["C", 0.1667, 1.0, 0.5506], ["C", 0.3333, 0.3333, 0.5506], ["C", 0.5, 0.6667, 0.5506], ["C", 0.5, 0.1667, 0.5506], ["C", 0.6667, 0.5, 0.5506], ["C", 0.8333, 0.8333, 0.5506], ["C", 0.6667, 1.0, 0.5506], ["C", 0.8333, 0.3333, 0.5506], ["C", 0.0, 0.6667, 0.5506], ["C", 0.0, 0.1667, 0.5506], ["Si", 0.1667, 0.5, 0.5076], ["Si", 0.3333, 0.8333, 0.5076], ["Si", 0.1667, 1.0, 0.5076], ["Si", 0.3333, 0.3333, 0.5076], ["Si", 0.5, 0.6667, 0.5076], ["Si", 0.5, 0.1667, 0.5076], ["Si", 0.6667, 0.5, 0.5076], ["Si", 0.8333, 0.8333, 0.5076], ["Si", 0.6667, 1.0, 0.5076], ["Si", 0.8333, 0.3333, 0.5076], ["Si", 0.0, 0.6667, 0.5076], ["Si", 0.0, 0.1667, 0.5076], ["C", 0.1667, 0.6667, 0.4933], ["C", 0.3333, 0.0, 0.4933], ["C", 0.1667, 0.1667, 0.4933], ["C", 0.3333, 0.5, 0.4933], ["C", 0.5, 0.8333, 0.4933], ["C", 0.5, 0.3333, 0.4933], ["C", 0.6667, 0.6667, 0.4933], ["C", 0.8333, 0.0, 0.4933], ["C", 0.6667, 0.1667, 0.4933], ["C", 0.8333, 0.5, 0.4933], ["C", 0.0, 0.8333, 0.4933], ["C", 0.0, 0.3333, 0.4933], ["Si", 0.1667, 0.6667, 0.4504], ["Si", 0.3333, 0.0, 0.4504], ["Si", 0.1667, 0.1667, 0.4504], ["Si", 0.3333, 0.5, 0.4504], ["Si", 0.5, 0.8333, 0.4504], ["Si", 0.5, 0.3333, 0.4504], ["Si", 0.6667, 0.6667, 0.4504], ["Si", 0.8333, 0.0, 0.4504], ["Si", 0.6667, 0.1667, 0.4504], ["Si", 0.8333, 0.5, 0.4504], ["Si", 0.0, 0.8333, 0.4504], ["Si", 0.0, 0.3333, 0.4504], ["C", 1.0, 0.5, 0.4363], ["C", 0.1667, 0.8333, 0.4363], ["C", 0.0, 0.0, 0.4363], ["C", 0.1667, 0.3333, 0.4363], ["C", 0.3333, 0.6667, 0.4363], ["C", 0.3333, 0.1667, 0.4363], ["C", 0.5, 0.5, 0.4363], ["C", 0.6667, 0.8333, 0.4363], ["C", 0.5, 1.0, 0.4363], ["C", 0.6667, 0.3333, 0.4363], ["C", 0.8333, 0.6667, 0.4363], ["C", 0.8333, 0.1667, 0.4363], ["Si", 1.0, 0.5, 0.3933], ["Si", 0.1667, 0.8333, 0.3933], ["Si", 0.0, 0.0, 0.3933], ["Si", 0.1667, 0.3333, 0.3933], ["Si", 0.3333, 0.6667, 0.3933], ["Si", 0.3333, 0.1667, 0.3933], ["Si", 0.5, 0.5, 0.3933], ["Si", 0.6667, 0.8333, 0.3933], ["Si", 0.5, 1.0, 0.3933], ["Si", 0.6667, 0.3333, 0.3933], ["Si", 0.8333, 0.6667, 0.3933], ["Si", 0.8333, 0.1667, 0.3933], ["C", 0.1667, 0.6667, 0.379], ["C", 0.3333, 0.0, 0.379], ["C", 0.1667, 0.1667, 0.379], ["C", 0.3333, 0.5, 0.379], ["C", 0.5, 0.8333, 0.379], ["C", 0.5, 0.3333, 0.379], ["C", 0.6667, 0.6667, 0.379], ["C", 0.8333, 0.0, 0.379], ["C", 0.6667, 0.1667, 0.379], ["C", 0.8333, 0.5, 0.379], ["C", 0.0, 0.8333, 0.379], ["C", 0.0, 0.3333, 0.379], ["H", 0.1667, 0.6667, 0.3547], ["H", 0.3333, 0.0, 0.3547], ["H", 0.1667, 0.1667, 0.3547], ["H", 0.3333, 0.5, 0.3547], ["H", 0.5, 0.8333, 0.3547], ["H", 0.5, 0.3333, 0.3547], ["H", 0.6667, 0.6667, 0.3547], ["H", 0.8333, 0.0, 0.3547], ["H", 0.6667, 0.1667, 0.3547], ["H", 0.8333, 0.5, 0.3547], ["H", 0.0, 0.8333, 0.3547], ["H", 0.0, 0.3333, 0.3547], ["Si", 0.0078, 0.5047, 0.0], ["Si", 0.1717, 0.8356, 0.9989], ["Si", 0.9996, 0.0023, 0.001], ["Si", 0.1675, 0.3311, 0.9996], ["Si", 0.3341, 0.6673, 0.9996], ["Si", 0.3359, 0.1692, 0.0006], ["Si", 0.5004, 0.499, 0.0007], ["Si", 0.6649, 0.835, 0.9995], ["Si", 0.499, 0.0021, 0.9987], ["Si", 0.669, 0.3349, 0.9987], ["Si", 0.8345, 0.6677, 0.008], ["Si", 0.8369, 0.1703, 0.9995], ["C", 0.1698, 0.6702, 0.0143], ["C", 0.3336, 0.0009, 0.0141], ["C", 0.1679, 0.1665, 0.015], ["C", 0.334, 0.5004, 0.0139], ["C", 0.4991, 0.8346, 0.0139], ["C", 0.5039, 0.3349, 0.0144], ["C", 0.6676, 0.6688, 0.0144], ["C", 0.8321, 0.0012, 0.0142], ["C", 0.6683, 0.1686, 0.0132], ["C", 0.8367, 0.5009, 0.0139], ["C", 0.0031, 0.8346, 0.0136], ["C", 0.0022, 0.3358, 0.014], ["Si", 0.1679, 0.6675, 0.0571], ["Si", 0.3336, 0.9998, 0.0569], ["Si", 0.167, 0.1671, 0.0573], ["Si", 0.3329, 0.4997, 0.0569], ["Si", 0.4997, 0.834, 0.0568], ["Si", 0.5003, 0.3329, 0.0571], ["Si", 0.6662, 0.6672, 0.058], ["Si", 0.8327, 0.0009, 0.057], ["Si", 0.6665, 0.1666, 0.0565], ["Si", 0.8337, 0.4991, 0.0578], ["Si", 0.0015, 0.8342, 0.0578], ["Si", 0.0006, 0.3336, 0.0569], ["C", 0.1667, 0.5, 0.0713], ["C", 0.3333, 0.8333, 0.0713], ["C", 0.1667, 1.0, 0.0713], ["C", 0.3333, 0.3333, 0.0713], ["C", 0.5, 0.6667, 0.0713], ["C", 0.5, 0.1667, 0.0713], ["C", 0.6667, 0.5, 0.0713], ["C", 0.8333, 0.8333, 0.0713], ["C", 0.6667, 1.0, 0.0713], ["C", 0.8333, 0.3333, 0.0713], ["C", 0.0, 0.6667, 0.0713], ["C", 0.0, 0.1667, 0.0713], ["Si", 0.1667, 0.5, 0.1143], ["Si", 0.3333, 0.8333, 0.1143], ["Si", 0.1667, 1.0, 0.1143], ["Si", 0.3333, 0.3333, 0.1143], ["Si", 0.5, 0.6667, 0.1143], ["Si", 0.5, 0.1667, 0.1143], ["Si", 0.6667, 0.5, 0.1143], ["Si", 0.8333, 0.8333, 0.1143], ["Si", 0.6667, 1.0, 0.1143], ["Si", 0.8333, 0.3333, 0.1143], ["Si", 0.0, 0.6667, 0.1143], ["Si", 0.0, 0.1667, 0.1143], ["C", 0.1667, 0.6667, 0.1286], ["C", 0.3333, 0.0, 0.1286], ["C", 0.1667, 0.1667, 0.1286], ["C", 0.3333, 0.5, 0.1286], ["C", 0.5, 0.8333, 0.1286], ["C", 0.5, 0.3333, 0.1286], ["C", 0.6667, 0.6667, 0.1286], ["C", 0.8333, 0.0, 0.1286], ["C", 0.6667, 0.1667, 0.1286], ["C", 0.8333, 0.5, 0.1286], ["C", 0.0, 0.8333, 0.1286], ["C", 0.0, 0.3333, 0.1286], ["Si", 0.1667, 0.6667, 0.1714], ["Si", 0.3333, 0.0, 0.1714], ["Si", 0.1667, 0.1667, 0.1714], ["Si", 0.3333, 0.5, 0.1714], ["Si", 0.5, 0.8333, 0.1714], ["Si", 0.5, 0.3333, 0.1714], ["Si", 0.6667, 0.6667, 0.1714], ["Si", 0.8333, 0.0, 0.1714], ["Si", 0.6667, 0.1667, 0.1714], ["Si", 0.8333, 0.5, 0.1714], ["Si", 0.0, 0.8333, 0.1714], ["Si", 0.0, 0.3333, 0.1714], ["C", 1.0, 0.5, 0.1856], ["C", 0.1667, 0.8333, 0.1856], ["C", 0.0, 0.0, 0.1856], ["C", 0.1667, 0.3333, 0.1856], ["C", 0.3333, 0.6667, 0.1856], ["C", 0.3333, 0.1667, 0.1856], ["C", 0.5, 0.5, 0.1856], ["C", 0.6667, 0.8333, 0.1856], ["C", 0.5, 1.0, 0.1856], ["C", 0.6667, 0.3333, 0.1856], ["C", 0.8333, 0.6667, 0.1856], ["C", 0.8333, 0.1667, 0.1856], ["Si", 1.0, 0.5, 0.2285], ["Si", 0.1667, 0.8333, 0.2285], ["Si", 0.0, 0.0, 0.2285], ["Si", 0.1667, 0.3333, 0.2285], ["Si", 0.3333, 0.6667, 0.2285], ["Si", 0.3333, 0.1667, 0.2285], ["Si", 0.5, 0.5, 0.2285], ["Si", 0.6667, 0.8333, 0.2285], ["Si", 0.5, 1.0, 0.2285], ["Si", 0.6667, 0.3333, 0.2285], ["Si", 0.8333, 0.6667, 0.2285], ["Si", 0.8333, 0.1667, 0.2285], ["C", 0.1667, 0.6667, 0.2428], ["C", 0.3333, 0.0, 0.2428], ["C", 0.1667, 0.1667, 0.2428], ["C", 0.3333, 0.5, 0.2428], ["C", 0.5, 0.8333, 0.2428], ["C", 0.5, 0.3333, 0.2428], ["C", 0.6667, 0.6667, 0.2428], ["C", 0.8333, 0.0, 0.2428], ["C", 0.6667, 0.1667, 0.2428], ["C", 0.8333, 0.5, 0.2428], ["C", 0.0, 0.8333, 0.2428], ["C", 0.0, 0.3333, 0.2428], ["H", 0.1667, 0.6667, 0.2671], ["H", 0.3333, 0.0, 0.2671], ["H", 0.1667, 0.1667, 0.2671], ["H", 0.3333, 0.5, 0.2671], ["H", 0.5, 0.8333, 0.2671], ["H", 0.5, 0.3333, 0.2671], ["H", 0.6667, 0.6667, 0.2671], ["H", 0.8333, 0.0, 0.2671], ["H", 0.6667, 0.1667, 0.2671], ["H", 0.8333, 0.5, 0.2671], ["H", 0.0, 0.8333, 0.2671], ["H", 0.0, 0.3333, 0.2671], ["Zr", 0.4972, 0.4313, 0.7487], ["O", 0.9233, 0.9073, 0.7242], ["O", 0.6792, 0.3549, 0.659], ["O", 0.1589, 0.8359, 0.6602], ["O", 0.1641, 0.0778, 0.9107], ["O", 0.7269, 0.1711, 0.9013], ["O", 0.4856, 0.4997, 0.6605], ["Zr", 0.5644, 0.5329, 0.8207], ["O", 0.8531, 0.0028, 0.9059], ["O", 0.8405, 0.1686, 0.6599], ["O", 0.7727, 0.24, 0.8442], ["O", 0.668, 0.6205, 0.7252], ["Zr", 0.6123, 0.2336, 0.8712], ["O", 0.6652, 0.6395, 0.9099], ["Tm", 0.2521, 0.4076, 0.8718], ["O", 0.5146, 0.3409, 0.7091], ["Tm", 0.3353, 0.1874, 0.8015], ["O", 0.5554, 0.3885, 0.7895], ["O", 0.4677, 0.1838, 0.9058], ["O", 0.1807, 0.1292, 0.7103], ["Tm", 0.6119, 0.0542, 0.8108], ["O", 0.1782, 0.8375, 0.9613], ["O", 0.8451, 0.9918, 0.7749], ["Zr", 0.72, 0.7989, 0.8808], ["O", 0.7393, 0.714, 0.797], ["O", 0.1108, 0.0474, 0.7976], ["Zr", 0.3015, 0.0299, 0.9291], ["O", 0.8711, 0.7669, 0.8578], ["O", 0.6631, 0.8267, 0.6587], ["Tm", 0.0684, 0.1351, 0.7536], ["O", 0.6482, 0.8245, 0.963], ["Zr", 0.3141, 0.3091, 0.6872], ["O", 0.0501, 0.2905, 0.8443], ["Zr", 0.3722, 0.8918, 0.7553], ["O", 0.9274, 0.1738, 0.7191], ["O", 0.0284, 0.2962, 0.9048], ["Zr", 0.7627, 0.5304, 0.6945], ["O", 0.5264, 0.0659, 0.7305], ["Tm", 0.6649, 0.9998, 0.9352], ["O", 0.5571, 0.8318, 0.903], ["Zr", 0.2574, 0.5423, 0.7545], ["O", 0.2916, 0.8582, 0.9052], ["O", 0.7789, 0.3332, 0.7108], ["O", 0.5714, 0.9051, 0.7743], ["Tm", 0.7304, 0.1099, 0.7453], ["O", 0.2514, 0.6946, 0.7783], ["O", 0.3036, 0.2669, 0.7614], ["Zr", 0.8796, 0.1628, 0.8705], ["O", 0.3241, 0.6616, 0.9621], ["O", 0.6591, 0.4445, 0.8486], ["Tm", 0.9638, 0.3727, 0.8093], ["O", 0.8432, 0.1757, 0.9618], ["O", 0.785, 0.9755, 0.8452], ["Zr", 0.0751, 0.9042, 0.6986], ["O", 0.6599, 0.8858, 0.7189], ["O", 0.366, 0.7301, 0.7235], ["O", 0.1583, 0.3127, 0.9632], ["O", 0.6886, 0.3528, 0.9618], ["Tm", 0.5544, 0.398, 0.9273], ["Tm", 0.1842, 0.6899, 0.6929], ["Tm", 0.4627, 0.6236, 0.9297], ["O", 0.1022, 0.3593, 0.7751], ["O", 0.4154, 0.0378, 0.7921], ["O", 0.3333, 0.6707, 0.6603], ["O", 0.3668, 0.3683, 0.8349], ["O", 0.1609, 0.3293, 0.6611], ["O", 0.3463, 0.1743, 0.9638], ["Tm", 0.4067, 0.8014, 0.8702], ["O", 0.8139, 0.6598, 0.6586], ["Tm", 0.8325, 0.9875, 0.6873], ["Tm", 0.905, 0.9123, 0.8148], ["O", 0.4984, 0.0222, 0.8547], ["O", 0.5315, 0.6809, 0.8526], ["Zr", 0.6884, 0.7945, 0.7573], ["O", 0.3556, 0.1743, 0.6595], ["O", 0.3764, 0.412, 0.9085], ["O", 0.9976, 0.584, 0.9052], ["O", 0.7331, 0.4129, 0.8998], ["Tm", 0.8647, 0.367, 0.9296], ["Tm", 0.4991, 0.6864, 0.6915], ["O", 0.5105, 0.5063, 0.9644], ["O", 0.9937, 0.9983, 0.9648], ["Zr", 0.9533, 0.3429, 0.6921], ["Zr", 0.0506, 0.149, 0.9321], ["O", 0.9626, 0.6673, 0.707], ["O", 0.5036, 0.999, 0.6595], ["O", 0.0002, 0.9831, 0.6602], ["O", 0.1063, 0.4903, 0.7185], ["O", 0.0077, 0.5054, 0.6597], ["O", 0.4768, 0.5935, 0.7726], ["Zr", 0.1776, 0.6728, 0.9291], ["Zr", 0.87, 0.5778, 0.867], ["O", 0.3579, 0.4712, 0.7181], ["O", 0.2787, 0.6038, 0.8977], ["O", 0.4954, 0.0062, 0.9616], ["O", 0.0181, 0.5176, 0.9631], ["O", 0.2241, 0.8836, 0.7233], ["Tm", 0.5391, 0.1677, 0.6889], ["O", 0.7724, 0.2262, 0.7854], ["O", 0.9798, 0.5486, 0.8371]]}, "structure_after_r2scan": {"lattice_angstrom": [[9.228, 5.328, 0.0], [-9.228, 5.328, 0.0], [0.0, 0.0, 44.069]], "sites_fractional": [["Si", 0.0008, 0.5015, 0.6216], ["Si", 0.1646, 0.8334, 0.6224], ["Si", 0.0008, 0.9959, 0.6221], ["Si", 0.164, 0.332, 0.6225], ["Si", 0.3327, 0.6669, 0.6224], ["Si", 0.3374, 0.1659, 0.6215], ["Si", 0.4967, 0.4995, 0.6225], ["Si", 0.6636, 0.8302, 0.6212], ["Si", 0.4996, 0.9979, 0.6224], ["Si", 0.6693, 0.338, 0.6216], ["Si", 0.8288, 0.665, 0.6214], ["Si", 0.8322, 0.1661, 0.6217], ["C", 0.167, 0.6678, 0.6081], ["C", 0.3325, 0.9983, 0.6078], ["C", 0.1675, 0.1657, 0.6087], ["C", 0.3304, 0.4988, 0.6081], ["C", 0.4988, 0.832, 0.6074], ["C", 0.5008, 0.335, 0.6076], ["C", 0.6631, 0.6644, 0.6072], ["C", 0.8336, 0.9991, 0.6083], ["C", 0.6666, 0.1677, 0.6081], ["C", 0.8352, 0.5019, 0.6073], ["C", 0.9979, 0.8307, 0.6075], ["C", 0.9991, 0.333, 0.6079], ["Si", 0.1668, 0.667, 0.5651], ["Si", 0.3331, 0.9995, 0.565], ["Si", 0.1668, 0.1664, 0.5652], ["Si", 0.3328, 0.4998, 0.5651], ["Si", 0.4995, 0.8329, 0.5649], ["Si", 0.5002, 0.3338, 0.5649], ["Si", 0.6655, 0.6658, 0.5647], ["Si", 0.8334, 0.9997, 0.5651], ["Si", 0.6665, 0.1668, 0.5651], ["Si", 0.8338, 0.5004, 0.5647], ["Si", 0.9996, 0.8327, 0.5648], ["Si", 0.9999, 0.3333, 0.5649], ["C", 0.1667, 0.5, 0.5506], ["C", 0.3333, 0.8333, 0.5506], ["C", 0.1667, 1.0, 0.5506], ["C", 0.3333, 0.3333, 0.5506], ["C", 0.5, 0.6667, 0.5506], ["C", 0.5, 0.1667, 0.5506], ["C", 0.6667, 0.5, 0.5506], ["C", 0.8333, 0.8333, 0.5506], ["C", 0.6667, 1.0, 0.5506], ["C", 0.8333, 0.3333, 0.5506], ["C", 0.0, 0.6667, 0.5506], ["C", 0.0, 0.1667, 0.5506], ["Si", 0.1667, 0.5, 0.5076], ["Si", 0.3333, 0.8333, 0.5076], ["Si", 0.1667, 1.0, 0.5076], ["Si", 0.3333, 0.3333, 0.5076], ["Si", 0.5, 0.6667, 0.5076], ["Si", 0.5, 0.1667, 0.5076], ["Si", 0.6667, 0.5, 0.5076], ["Si", 0.8333, 0.8333, 0.5076], ["Si", 0.6667, 1.0, 0.5076], ["Si", 0.8333, 0.3333, 0.5076], ["Si", 0.0, 0.6667, 0.5076], ["Si", 0.0, 0.1667, 0.5076], ["C", 0.1667, 0.6667, 0.4933], ["C", 0.3333, 0.0, 0.4933], ["C", 0.1667, 0.1667, 0.4933], ["C", 0.3333, 0.5, 0.4933], ["C", 0.5, 0.8333, 0.4933], ["C", 0.5, 0.3333, 0.4933], ["C", 0.6667, 0.6667, 0.4933], ["C", 0.8333, 0.0, 0.4933], ["C", 0.6667, 0.1667, 0.4933], ["C", 0.8333, 0.5, 0.4933], ["C", 0.0, 0.8333, 0.4933], ["C", 0.0, 0.3333, 0.4933], ["Si", 0.1667, 0.6667, 0.4504], ["Si", 0.3333, 0.0, 0.4504], ["Si", 0.1667, 0.1667, 0.4504], ["Si", 0.3333, 0.5, 0.4504], ["Si", 0.5, 0.8333, 0.4504], ["Si", 0.5, 0.3333, 0.4504], ["Si", 0.6667, 0.6667, 0.4504], ["Si", 0.8333, 0.0, 0.4504], ["Si", 0.6667, 0.1667, 0.4504], ["Si", 0.8333, 0.5, 0.4504], ["Si", 0.0, 0.8333, 0.4504], ["Si", 0.0, 0.3333, 0.4504], ["C", 1.0, 0.5, 0.4363], ["C", 0.1667, 0.8333, 0.4363], ["C", 0.0, 0.0, 0.4363], ["C", 0.1667, 0.3333, 0.4363], ["C", 0.3333, 0.6667, 0.4363], ["C", 0.3333, 0.1667, 0.4363], ["C", 0.5, 0.5, 0.4363], ["C", 0.6667, 0.8333, 0.4363], ["C", 0.5, 1.0, 0.4363], ["C", 0.6667, 0.3333, 0.4363], ["C", 0.8333, 0.6667, 0.4363], ["C", 0.8333, 0.1667, 0.4363], ["Si", 1.0, 0.5, 0.3933], ["Si", 0.1667, 0.8333, 0.3933], ["Si", 0.0, 0.0, 0.3933], ["Si", 0.1667, 0.3333, 0.3933], ["Si", 0.3333, 0.6667, 0.3933], ["Si", 0.3333, 0.1667, 0.3933], ["Si", 0.5, 0.5, 0.3933], ["Si", 0.6667, 0.8333, 0.3933], ["Si", 0.5, 1.0, 0.3933], ["Si", 0.6667, 0.3333, 0.3933], ["Si", 0.8333, 0.6667, 0.3933], ["Si", 0.8333, 0.1667, 0.3933], ["C", 0.1667, 0.6667, 0.379], ["C", 0.3333, 0.0, 0.379], ["C", 0.1667, 0.1667, 0.379], ["C", 0.3333, 0.5, 0.379], ["C", 0.5, 0.8333, 0.379], ["C", 0.5, 0.3333, 0.379], ["C", 0.6667, 0.6667, 0.379], ["C", 0.8333, 0.0, 0.379], ["C", 0.6667, 0.1667, 0.379], ["C", 0.8333, 0.5, 0.379], ["C", 0.0, 0.8333, 0.379], ["C", 0.0, 0.3333, 0.379], ["H", 0.1667, 0.6667, 0.3547], ["H", 0.3333, 0.0, 0.3547], ["H", 0.1667, 0.1667, 0.3547], ["H", 0.3333, 0.5, 0.3547], ["H", 0.5, 0.8333, 0.3547], ["H", 0.5, 0.3333, 0.3547], ["H", 0.6667, 0.6667, 0.3547], ["H", 0.8333, 0.0, 0.3547], ["H", 0.6667, 0.1667, 0.3547], ["H", 0.8333, 0.5, 0.3547], ["H", 0.0, 0.8333, 0.3547], ["H", 0.0, 0.3333, 0.3547], ["Si", 0.0068, 0.504, 0.9999], ["Si", 0.1703, 0.8348, 0.9987], ["Si", 0.9988, 0.0008, 0.0005], ["Si", 0.1666, 0.3304, 0.9991], ["Si", 0.3331, 0.6666, 0.9994], ["Si", 0.3357, 0.1691, 1.0], ["Si", 0.5, 0.4984, 0.0005], ["Si", 0.6641, 0.8334, 0.9992], ["Si", 0.4981, 0.0011, 0.9984], ["Si", 0.6687, 0.3343, 0.9985], ["Si", 0.8337, 0.6673, 0.0077], ["Si", 0.8365, 0.1693, 0.9991], ["C", 0.1691, 0.6696, 0.0142], ["C", 0.3332, 0.0009, 0.0138], ["C", 0.1676, 0.1659, 0.0146], ["C", 0.3333, 0.4997, 0.0136], ["C", 0.4987, 0.834, 0.0137], ["C", 0.5033, 0.3343, 0.0142], ["C", 0.6668, 0.6679, 0.0144], ["C", 0.832, 0.0003, 0.0139], ["C", 0.6679, 0.1676, 0.013], ["C", 0.836, 0.5005, 0.0138], ["C", 0.0024, 0.834, 0.0137], ["C", 0.0016, 0.3351, 0.0138], ["Si", 0.1678, 0.6675, 0.0569], ["Si", 0.3335, 0.9997, 0.0567], ["Si", 0.1669, 0.1669, 0.057], ["Si", 0.3326, 0.4994, 0.0567], ["Si", 0.4995, 0.8339, 0.0566], ["Si", 0.5002, 0.3327, 0.0569], ["Si", 0.6661, 0.667, 0.0579], ["Si", 0.8326, 0.0006, 0.0568], ["Si", 0.6663, 0.1663, 0.0563], ["Si", 0.8335, 0.4992, 0.0577], ["Si", 0.0012, 0.834, 0.0577], ["Si", 0.0005, 0.3335, 0.0567], ["C", 0.1667, 0.5, 0.0713], ["C", 0.3333, 0.8333, 0.0713], ["C", 0.1667, 1.0, 0.0713], ["C", 0.3333, 0.3333, 0.0713], ["C", 0.5, 0.6667, 0.0713], ["C", 0.5, 0.1667, 0.0713], ["C", 0.6667, 0.5, 0.0713], ["C", 0.8333, 0.8333, 0.0713], ["C", 0.6667, 1.0, 0.0713], ["C", 0.8333, 0.3333, 0.0713], ["C", 0.0, 0.6667, 0.0713], ["C", 0.0, 0.1667, 0.0713], ["Si", 0.1667, 0.5, 0.1143], ["Si", 0.3333, 0.8333, 0.1143], ["Si", 0.1667, 1.0, 0.1143], ["Si", 0.3333, 0.3333, 0.1143], ["Si", 0.5, 0.6667, 0.1143], ["Si", 0.5, 0.1667, 0.1143], ["Si", 0.6667, 0.5, 0.1143], ["Si", 0.8333, 0.8333, 0.1143], ["Si", 0.6667, 1.0, 0.1143], ["Si", 0.8333, 0.3333, 0.1143], ["Si", 0.0, 0.6667, 0.1143], ["Si", 0.0, 0.1667, 0.1143], ["C", 0.1667, 0.6667, 0.1286], ["C", 0.3333, 0.0, 0.1286], ["C", 0.1667, 0.1667, 0.1286], ["C", 0.3333, 0.5, 0.1286], ["C", 0.5, 0.8333, 0.1286], ["C", 0.5, 0.3333, 0.1286], ["C", 0.6667, 0.6667, 0.1286], ["C", 0.8333, 0.0, 0.1286], ["C", 0.6667, 0.1667, 0.1286], ["C", 0.8333, 0.5, 0.1286], ["C", 0.0, 0.8333, 0.1286], ["C", 0.0, 0.3333, 0.1286], ["Si", 0.1667, 0.6667, 0.1714], ["Si", 0.3333, 0.0, 0.1714], ["Si", 0.1667, 0.1667, 0.1714], ["Si", 0.3333, 0.5, 0.1714], ["Si", 0.5, 0.8333, 0.1714], ["Si", 0.5, 0.3333, 0.1714], ["Si", 0.6667, 0.6667, 0.1714], ["Si", 0.8333, 0.0, 0.1714], ["Si", 0.6667, 0.1667, 0.1714], ["Si", 0.8333, 0.5, 0.1714], ["Si", 0.0, 0.8333, 0.1714], ["Si", 0.0, 0.3333, 0.1714], ["C", 1.0, 0.5, 0.1856], ["C", 0.1667, 0.8333, 0.1856], ["C", 0.0, 0.0, 0.1856], ["C", 0.1667, 0.3333, 0.1856], ["C", 0.3333, 0.6667, 0.1856], ["C", 0.3333, 0.1667, 0.1856], ["C", 0.5, 0.5, 0.1856], ["C", 0.6667, 0.8333, 0.1856], ["C", 0.5, 1.0, 0.1856], ["C", 0.6667, 0.3333, 0.1856], ["C", 0.8333, 0.6667, 0.1856], ["C", 0.8333, 0.1667, 0.1856], ["Si", 1.0, 0.5, 0.2285], ["Si", 0.1667, 0.8333, 0.2285], ["Si", 0.0, 0.0, 0.2285], ["Si", 0.1667, 0.3333, 0.2285], ["Si", 0.3333, 0.6667, 0.2285], ["Si", 0.3333, 0.1667, 0.2285], ["Si", 0.5, 0.5, 0.2285], ["Si", 0.6667, 0.8333, 0.2285], ["Si", 0.5, 1.0, 0.2285], ["Si", 0.6667, 0.3333, 0.2285], ["Si", 0.8333, 0.6667, 0.2285], ["Si", 0.8333, 0.1667, 0.2285], ["C", 0.1667, 0.6667, 0.2428], ["C", 0.3333, 0.0, 0.2428], ["C", 0.1667, 0.1667, 0.2428], ["C", 0.3333, 0.5, 0.2428], ["C", 0.5, 0.8333, 0.2428], ["C", 0.5, 0.3333, 0.2428], ["C", 0.6667, 0.6667, 0.2428], ["C", 0.8333, 0.0, 0.2428], ["C", 0.6667, 0.1667, 0.2428], ["C", 0.8333, 0.5, 0.2428], ["C", 0.0, 0.8333, 0.2428], ["C", 0.0, 0.3333, 0.2428], ["H", 0.1667, 0.6667, 0.2671], ["H", 0.3333, 0.0, 0.2671], ["H", 0.1667, 0.1667, 0.2671], ["H", 0.3333, 0.5, 0.2671], ["H", 0.5, 0.8333, 0.2671], ["H", 0.5, 0.3333, 0.2671], ["H", 0.6667, 0.6667, 0.2671], ["H", 0.8333, 0.0, 0.2671], ["H", 0.6667, 0.1667, 0.2671], ["H", 0.8333, 0.5, 0.2671], ["H", 0.0, 0.8333, 0.2671], ["H", 0.0, 0.3333, 0.2671], ["Zr", 0.4927, 0.4279, 0.7483], ["O", 0.9238, 0.9057, 0.7229], ["O", 0.6782, 0.3531, 0.6587], ["O", 0.1577, 0.8334, 0.6596], ["O", 0.1607, 0.0777, 0.9099], ["O", 0.7247, 0.168, 0.9009], ["O", 0.4825, 0.4968, 0.66], ["Zr", 0.5613, 0.5281, 0.8202], ["O", 0.8502, 0.9991, 0.9054], ["O", 0.8398, 0.1667, 0.6594], ["O", 0.7723, 0.2378, 0.844], ["O", 0.6615, 0.6189, 0.7248], ["Zr", 0.6112, 0.2314, 0.8709], ["O", 0.6591, 0.6352, 0.909], ["Tm", 0.2506, 0.4067, 0.8717], ["O", 0.5125, 0.3402, 0.7087], ["Tm", 0.333, 0.182, 0.8014], ["O", 0.5523, 0.3854, 0.7891], ["O", 0.4627, 0.1797, 0.905], ["O", 0.1787, 0.1277, 0.7094], ["Tm", 0.6114, 0.0469, 0.8107], ["O", 0.175, 0.8363, 0.9611], ["O", 0.8423, 0.9852, 0.7745], ["Zr", 0.7143, 0.795, 0.8803], ["O", 0.7337, 0.7079, 0.797], ["O", 0.1084, 0.0412, 0.7966], ["Zr", 0.2971, 0.0286, 0.9288], ["O", 0.8652, 0.7624, 0.8576], ["O", 0.6603, 0.8245, 0.6582], ["Tm", 0.065, 0.1304, 0.753], ["O", 0.6475, 0.8227, 0.9627], ["Zr", 0.3113, 0.3078, 0.6864], ["O", 0.0471, 0.2837, 0.8439], ["Zr", 0.3687, 0.8874, 0.7547], ["O", 0.9253, 0.1705, 0.7184], ["O", 0.0255, 0.2933, 0.9044], ["Zr", 0.7598, 0.5285, 0.694], ["O", 0.5223, 0.0594, 0.7296], ["Tm", 0.6628, 0.9971, 0.9351], ["O", 0.5531, 0.8299, 0.9027], ["Zr", 0.2528, 0.5378, 0.7539], ["O", 0.2853, 0.8562, 0.9049], ["O", 0.7746, 0.3257, 0.7103], ["O", 0.5668, 0.8993, 0.7736], ["Tm", 0.7282, 0.11, 0.744], ["O", 0.2446, 0.6889, 0.7777], ["O", 0.3006, 0.2609, 0.7611], ["Zr", 0.8767, 0.1583, 0.8703], ["O", 0.3228, 0.6616, 0.9619], ["O", 0.658, 0.4395, 0.8479], ["Tm", 0.96, 0.3682, 0.809], ["O", 0.8429, 0.1731, 0.9613], ["O", 0.7784, 0.9714, 0.8447], ["Zr", 0.076, 0.9044, 0.6979], ["O", 0.659, 0.8827, 0.7187], ["O", 0.3632, 0.7262, 0.7232], ["O", 0.1571, 0.3124, 0.9627], ["O", 0.6879, 0.3505, 0.9616], ["Tm", 0.5503, 0.3931, 0.9274], ["Tm", 0.1824, 0.6871, 0.6922], ["Tm", 0.4602, 0.6216, 0.9298], ["O", 0.0964, 0.3536, 0.7742], ["O", 0.4155, 0.0336, 0.7915], ["O", 0.3327, 0.6687, 0.6598], ["O", 0.363, 0.3646, 0.8345], ["O", 0.1595, 0.3264, 0.6603], ["O", 0.347, 0.1756, 0.9631], ["Tm", 0.4015, 0.7994, 0.8701], ["O", 0.8107, 0.657, 0.6583], ["Tm", 0.8314, 0.9842, 0.6865], ["Tm", 0.9025, 0.9071, 0.8144], ["O", 0.4957, 0.0211, 0.8543], ["O", 0.5243, 0.6772, 0.8523], ["Zr", 0.6805, 0.7907, 0.7574], ["O", 0.3534, 0.1729, 0.659], ["O", 0.3742, 0.4103, 0.9082], ["O", 0.9965, 0.5809, 0.905], ["O", 0.7301, 0.4103, 0.8998], ["Tm", 0.8631, 0.3647, 0.9295], ["Tm", 0.498, 0.683, 0.6912], ["O", 0.5102, 0.5055, 0.9641], ["O", 0.9943, 0.9944, 0.9641], ["Zr", 0.9513, 0.3399, 0.6916], ["Zr", 0.0471, 0.1474, 0.9323], ["O", 0.9602, 0.6619, 0.706], ["O", 0.5026, 0.9993, 0.6588], ["O", 0.9995, 0.9816, 0.6595], ["O", 0.1045, 0.4868, 0.7179], ["O", 0.0064, 0.5019, 0.6592], ["O", 0.4708, 0.5882, 0.7725], ["Zr", 0.1738, 0.6716, 0.9296], ["Zr", 0.8666, 0.5751, 0.8671], ["O", 0.3538, 0.4673, 0.7178], ["O", 0.2758, 0.6023, 0.8981], ["O", 0.4941, 0.0037, 0.9612], ["O", 0.0158, 0.5157, 0.9628], ["O", 0.2232, 0.8805, 0.7224], ["Tm", 0.5357, 0.166, 0.6883], ["O", 0.7697, 0.2201, 0.7852], ["O", 0.9763, 0.5461, 0.8372]]}, "definitions": "The barrier for holes is the channel's valence edge less the insulator's, and that for electrons is the insulator's conduction edge less the channel's. By our own rule, the glass's valence edge passes over one filled level for every 20 anions, which in oxides usually puts it 0.2 to 0.7 eV under the highest, and with nitrogen can put it further. Its conduction edge passes over up to as many empty levels that are spread over fewer than ten atoms.", "run_times": ["r²SCAN and HSE06 on the channel's crystal in our DFT code (8 atoms): 8 s on 16 vCPUs (Intel Xeon).", "melt, quench and vibrations of the glass with PET-MAD, 6 runs (99 atoms): 1,670 to 2,918 s each on 4 vCPUs (AMD EPYC).", "r²SCAN relaxation of the glass in our DFT code, 6 runs (99 atoms): 183 to 758 s each on 16 vCPUs (Intel Xeon).", "levels of the glass in our DFT code, once with HSE06 and twice with dielectric-dependent PBE0, 6 runs (99 atoms): 247 to 426 s each on 16 vCPUs (Intel Xeon).", "melt and quench of the insulator on the channel with PET-MAD, 10 runs (268 atoms): 1,160 to 2,549 s each on 16 vCPUs (AMD EPYC).", "r²SCAN relaxation of the stack in our DFT code, 10 runs (364 atoms): 274 to 858 s each on 16 vCPUs (Intel Xeon)."]}